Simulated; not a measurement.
{"formula": "NaLiGeBr4", "space_group": "Imma", "property": "Bader charges", "method": {"name": "r²SCAN+rVV10, with Bader's analysis of the density", "program": "our DFT code", "known_error": "In our tests on over 100 crystals, our DFT code's and VASP's mean charges of an element differed by 0.01 e in the median, and by about 0.3 e at most, in perchlorates, where our DFT code's match a calculation with all the electrons."}, "notes": ["Sites are numbered by element in the order of the structure's list, and are given only where an element's atoms differ by 0.05 e or more.", "A Bader charge is not an oxidation state: in a salt it's usually smaller, and in an alloy it also counts how the atoms share the space.", "Our own script averages the atoms' charges, and gives any maximum of the density on a bond between two like atoms of a non-metal or metalloid to those atoms.", "The remaining notes are on the crystal's structure and ground state.", "The gap of a halide in r²SCAN+rVV10 is typically 25 to 35% too narrow, by our tests."], "structure": {"cell": {"a": 8.086, "b": 8.17, "c": 11.615}, "sites": [["Na", "4c", 0.25, 0.25, 0.25], ["Li", "4e", 0, 0.25, 0.6401], ["Ge", "4a", 0, 0, 0], ["Br", "8h", 0, 0.002, 0.2398], ["Br", "8i", 0.2442, 0.25, 0.9981]], "relaxed_in": "r²SCAN+rVV10", "starting_structure": "a calculated one from the Alexandria database"}, "values": {"mean_charges_e": {"Na": 0.87, "Li": 0.9, "Ge": 1.02, "Br": -0.7}, "charges_of_unlike_sites_e": {"Br1": -0.74, "Br2": -0.65}, "mean_basin_volumes_Å3": {"Na": 9.0, "Li": 4.0, "Ge": 17.8, "Br": 40.0}}, "ground_state": {"method": "r²SCAN+rVV10", "program": "our DFT code", "energy_above_hull_meV_per_atom": 28, "magnetic_order": "none"}, "run_times": {"this_property": ["Our DFT code, r²SCAN+rVV10 single point with Bader charges (14 atoms, 5×5×5 k-mesh): 14 s on 16 vCPUs (Intel Xeon)."]}}